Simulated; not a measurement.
{"formula": "BaSnNb2O8", "space_group": "C2/m", "property": "spin–orbit splittings at the band edges", "method": {"name": "r²SCAN with spin–orbit coupling", "program": "dft", "known_error": "In our tests on 11 semiconductors with no atom heavier than tellurium, r²SCAN's split-off energies were typically 5% under the measured ones (in Carrier and Wei, arXiv:cond-mat/0403409), while its gaps are usually too narrow, and its spin splittings have had only one test against measurement (Sakano et al., arXiv:1205.3005)."}, "notes": ["The bands, and so the gap, were made self-consistent with spin–orbit coupling, with no atom moved.", "The crystal has an inversion, which with time reversal keeps every level twofold, so no band's spins are split.", "Coordinates of k are in the reciprocal axes of the conventional cell.", "The remaining notes are on the crystal's structure and ground state.", "In a wide-gap oxide of Ti, V, Nb, Ta, Mo or W, the gap in r²SCAN is typically 0 to 15% below the measured edge of absorption, by our tests."], "structure": {"cell": {"a": 8.953, "b": 5.999, "c": 7.74, "beta": 92.52}, "sites": [["Ba", "2a", 0, 0, 0], ["Sn", "2c", 0, 0, 0.5], ["Nb", "4i", 0.3717, 0, 0.7093], ["O", "4i", 0.2243, 0, 0.5373], ["O", "4i", 0.2998, 0, 0.9209], ["O", "8j", -0.0141, 0.2365, 0.6925]], "relaxed_in": "r²SCAN", "starting_structure": "a calculated one from the Open Quantum Materials Database"}, "values": {"r²SCAN_gap_without_the_coupling_eV": 4.73, "r²SCAN_gap_with_the_coupling_eV": 4.73, "valence_top_at": "zone-boundary point k = (1, 0, 0)", "conduction_bottom_at": "near k = (0, 0.5, 0.5)", "valence_spin_splitting_meV": 0, "valence_spin_splitting_coefficient_α_eV_Å": 0, "conduction_spin_splitting_meV": 0, "conduction_spin_splitting_coefficient_α_eV_Å": 0}, "ground_state": {"method": "r²SCAN", "program": "dft", "energy_above_hull_meV_per_atom": 124, "magnetic_order": "none"}, "notes_on_the_results": {"notes": ["Without the coupling, neither edge is a threefold level that lies clear of the other bands, so no split-off energy is given."]}, "run_times": {"this_property": ["r²SCAN+SOC single point with band energies (12 atoms, 48 k-points, with a search for the band edges over many further k-points): 12 s on 16 vCPUs (AMD EPYC)."]}}